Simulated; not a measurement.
{"material": "amorphous SiO₂/largely crystalline HfO₂ with an oxide layer of 75% Nb and 25% Be", "family": "dipole layers between amorphous silica and largely crystalline hafnia", "design": {"dopant": "Nb", "codopant": "Be", "share": 25}, "added_cations_1e14_per_cm2": {"Be": 1.81, "Nb": 5.44}, "method": "Learned potentials made this structure. NEP89 quenched the two films, and PET-MAD relaxed them, and then, with every mass set to 25 u, melted the middle of the stack at 5000 K, held it at 3200 K for 4.5 ps, cooled it to 1400 K in 9 ps and then to 100 K, and relaxed it. r²SCAN at 500 eV (PAW, Γ point, dipole correction) then relaxed it for up to 12 steps, towards 0.12 eV/Å. Atoms tagged 0 stayed where the potentials put them, and those tagged 2 moved as one body. The undoped stacks' and crystalline oxides' values were calculated beforehand in the DFT code, with the same PAW files. A threshold shift is the vacuum step of a blank, which is the same stack with a layer of HfO₂, less this stack's.", "check_against_measurements": "This method missed its check: for six elements, differences between mean shifts were 0.32 V off, where 0.25 was allowed and predicting no change gives 0.44. That supports a large change's direction, and not its size. The other quantities are unchecked. No measured shift was compared for Be. No measured shift was compared for Nb.", "limits": "There is no silicon channel, gate metal or fixed charge, and the layer was put at the interface by hand. The potentials have no explicit long-range electrostatics. PET-MAD's energies favour large dipoles more than r²SCAN's do, so it probably exaggerates differences between layers. The slab's free faces can set its gap. The melt's height is fixed by an assumed volume for each oxide, which the added thickness mostly repeats.", "note": "This is one small glass. Its step scatters from glass to glass by 0.6 to 1.2 V, depending on the layer, so only the mean of many is a prediction. A state's shares are as the DFT code divides it among the atoms, and another division would give other shares.", "zero_of_the_shifts": "The blank only adds HfO₂ to HfO₂, which should shift nothing, yet its vacuum step lies 0.26 ± 0.05 V from that of the stack with no layer, for an unknown cause. So the zero of these shifts is unsure by about that much, and those from the blank were mostly more negative than the measured ones. This layer's mean shift is negative from the blank and positive from the stack with no layer, so the calculation doesn't show which way it moves a threshold.", "threshold_shift_of_all_cells_V": {"mean": -0.161, "standard_error": 0.064, "cells": 128, "mean_from_the_stack_with_no_layer": 0.104}, "r2SCAN": {"vacuum_step_hafnia_less_silica_eV": -2.131, "slab_gap_eV": 2.582, "highest_filled_state_shares": {"Si": 0.04, "O": 0.94, "Hf": 0.0, "Be": 0.02, "Nb": 0.0}, "lowest_empty_state_shares": {"Si": 0.0, "O": 0.31, "Hf": 0.05, "Be": 0.0, "Nb": 0.64}, "threshold_shift_V": 0.336, "largest_force_left_eV_per_angstrom": 0.093, "dopants": {"Be": {"effective_coordination_number": 3.66, "oxygen_bond_angstrom": 1.645, "share_of_its_oxygens_on_Si": 0.5, "share_of_its_oxygens_on_Hf": 0.17}, "Nb": {"effective_coordination_number": 4.81, "oxygen_bond_angstrom": 1.949, "share_of_its_oxygens_on_Si": 0.04, "share_of_its_oxygens_on_Hf": 0.78}}, "Si_O_Si_bridges": 46, "oxygens_on_one_Si": 4, "O_O_bonds": 0}, "structure_from_the_learned_potentials": {"cell_angstrom": [10.5, 10.5, 29.0], "elements": "Si O O Si O O Si O O O O O O O O O O O Si Si O Si O O O O Si Si O O Si O O Si Si O Si O Si Si O O O O Si Si O O O O O O O Si Si O O O Si Si Si O O Si O O O Si O O O Si O O O O Hf O O O O Hf O O O O Hf O O O O O O Hf O Hf O O Hf O O O O Hf Hf Hf Hf Hf O Hf Hf Hf Hf O Hf Hf Hf O Hf O O O O Hf O Hf O O O O O O O O O O Hf O O Hf O Hf O O Be O O O O O O Be Nb O O Nb O Nb O O Nb O O O O Nb Nb O O", "tags": "0010011010001101100100001001101110110010011110000110110111001001011101011112112111121122221212222122122211212111212211221112211122121222112221121111111111111111111111111", "positions_angstrom": [[9.808, 4.388, 5.924], [6.827, 3.411, 7.718], [9.858, 6.561, 11.927], [0.954, 9.727, 6.371], [6.502, 7.398, 5.375], [4.975, 6.805, 9.778], [2.898, 4.457, 8.986], [2.878, 5.903, 8.28], [8.544, 7.533, 9.708], [0.759, 0.532, 5.386], [5.803, 4.938, 5.927], [9.678, 7.114, 7.379], [6.265, 2.602, 12.255], [9.854, 8.192, 16.211], [9.866, 4.404, 7.539], [3.022, 8.374, 9.006], [9.698, 1.196, 11.854], [4.779, 7.23, 7.212], [6.358, 0.833, 6.359], [8.748, 0.11, 11.071], [8.28, 4.0, 5.53], [10.03, 7.358, 5.816], [0.396, 3.266, 5.431], [7.738, 0.859, 7.258], [6.213, 4.588, 10.093], [0.888, 8.255, 5.69], [6.811, 3.658, 6.121], [9.666, 7.791, 10.865], [2.382, 9.816, 11.067], [4.859, 0.7, 7.075], [10.463, 3.93, 8.942], [2.771, 7.263, 11.343], [4.424, 0.953, 11.412], [3.263, 0.778, 7.51], [5.836, 3.468, 9.0], [2.673, 4.705, 10.567], [3.914, 7.117, 8.556], [10.159, 9.804, 7.393], [5.975, 1.407, 11.167], [6.037, 6.415, 6.57], [4.265, 3.652, 8.537], [4.562, 5.447, 12.042], [6.054, 2.015, 9.68], [1.533, 3.748, 8.569], [2.964, 5.73, 11.79], [0.844, 1.93, 6.236], [7.196, 6.24, 7.729], [6.655, 10.052, 5.378], [10.175, 5.834, 5.249], [1.798, 1.778, 11.227], [9.875, 5.021, 10.01], [2.39, 1.992, 6.799], [0.589, 8.102, 10.135], [2.958, 0.77, 10.702], [7.415, 8.677, 5.772], [9.178, 9.148, 11.606], [10.164, 2.591, 9.815], [3.17, 0.946, 9.109], [9.21, 0.554, 7.905], [8.287, 7.394, 8.147], [0.267, 2.293, 11.295], [6.299, 2.237, 5.515], [8.869, 8.301, 5.128], [2.156, 8.382, 10.388], [10.222, 1.77, 7.436], [6.845, 6.525, 11.861], [9.361, 2.901, 16.832], [5.73, 5.918, 10.935], [7.6, 8.695, 7.415], [8.98, 0.253, 9.469], [2.43, 9.941, 7.039], [9.685, 4.955, 11.649], [9.731, 2.749, 19.68], [6.174, 0.864, 16.486], [6.253, 5.84, 20.166], [6.273, 9.036, 23.861], [7.962, 7.177, 16.186], [4.37, 2.818, 17.855], [2.775, 9.038, 23.862], [1.307, 3.069, 17.684], [9.393, 6.042, 17.454], [9.62, 9.764, 18.303], [1.144, 10.454, 17.949], [4.52, 6.633, 21.858], [2.044, 5.622, 13.082], [7.946, 2.276, 14.378], [4.518, 2.635, 23.434], [9.771, 6.597, 23.819], [1.022, 9.358, 22.049], [2.772, 3.784, 23.872], [7.987, 4.382, 18.858], [6.269, 1.342, 23.805], [6.824, 8.785, 16.339], [2.772, 10.473, 22.329], [1.014, 1.387, 21.849], [6.274, 10.473, 22.332], [4.518, 1.382, 21.849], [1.235, 5.516, 18.278], [9.773, 10.477, 22.335], [9.773, 9.04, 23.867], [9.824, 5.638, 20.14], [4.523, 9.356, 22.043], [8.022, 1.386, 21.853], [4.523, 7.889, 23.439], [0.728, 1.618, 16.41], [8.094, 1.71, 19.852], [1.019, 2.635, 23.439], [9.998, 4.137, 18.321], [6.266, 3.784, 23.862], [1.104, 6.761, 19.887], [8.05, 6.465, 19.384], [1.986, 4.16, 14.405], [8.024, 7.889, 23.44], [6.202, 0.23, 20.106], [6.27, 5.224, 22.338], [2.77, 5.224, 22.345], [2.831, 4.047, 18.646], [6.723, 3.339, 16.658], [1.022, 7.891, 23.444], [9.77, 1.345, 23.81], [6.811, 6.123, 17.608], [2.988, 0.033, 20.101], [4.278, 0.224, 17.922], [9.772, 5.227, 22.346], [8.025, 6.635, 21.857], [4.465, 6.781, 19.724], [2.701, 8.028, 19.775], [9.498, 0.046, 20.102], [8.023, 4.109, 22.052], [8.026, 9.358, 22.047], [2.797, 5.507, 20.232], [2.772, 6.596, 23.815], [7.965, 0.62, 18.136], [2.768, 1.342, 23.8], [1.021, 4.111, 22.057], [6.275, 6.594, 23.81], [6.314, 9.714, 17.96], [7.97, 8.421, 18.713], [4.517, 4.106, 22.047], [8.02, 2.638, 23.439], [9.769, 3.786, 23.871], [4.534, 1.513, 19.723], [3.075, 2.833, 20.079], [1.018, 6.638, 21.861], [7.503, 3.391, 13.216], [0.812, 2.646, 14.772], [3.784, 3.603, 15.378], [8.371, 4.497, 12.482], [5.009, 1.631, 14.393], [6.348, 4.458, 13.861], [3.193, 3.371, 12.918], [7.336, 5.79, 13.171], [6.208, 4.275, 18.124], [7.157, 0.329, 11.372], [0.244, 3.738, 12.099], [2.776, 9.532, 18.489], [9.527, 0.464, 16.233], [4.368, 1.739, 16.18], [4.922, 8.39, 18.676], [1.184, 5.699, 15.595], [7.982, 1.73, 16.083], [2.706, 1.026, 15.987], [6.234, 2.795, 19.56], [0.116, 8.052, 18.807], [4.436, 5.31, 18.285], [4.899, 3.315, 13.546], [0.67, 6.992, 16.794], [7.833, 6.498, 14.465], [2.208, 8.083, 17.156]]}, "structure_after_r2SCAN": {"cell_angstrom": [10.5, 10.5, 29.0], "elements": "Si O O Si O O Si O O O O O O O O O O O Si Si O Si O O O O Si Si O O Si O O Si Si O Si O Si Si O O O O Si Si O O O O O O O Si Si O O O Si Si Si O O Si O O O Si O O O Si O O O O Hf O O O O Hf O O O O Hf O O O O O O Hf O Hf O O Hf O O O O Hf Hf Hf Hf Hf O Hf Hf Hf Hf O Hf Hf Hf O Hf O O O O Hf O Hf O O O O O O O O O O Hf O O Hf O Hf O O Be O O O O O O Be Nb O O Nb O Nb O O Nb O O O O Nb Nb O O", "tags": "0010011010001101100100001001101110110010011110000110110111001001011101011112112111121122221212222122122211212111212211221112211122121222112221121111111111111111111111111", "positions_angstrom": [[9.808, 4.388, 5.924], [6.827, 3.411, 7.718], [9.872, 6.578, 11.922], [0.954, 9.727, 6.371], [6.502, 7.398, 5.375], [4.967, 6.802, 9.784], [2.9, 4.455, 8.978], [2.878, 5.903, 8.28], [8.548, 7.536, 9.71], [0.759, 0.532, 5.386], [5.803, 4.938, 5.927], [9.678, 7.114, 7.379], [6.276, 2.634, 12.251], [9.904, 8.257, 16.216], [9.866, 4.404, 7.539], [3.028, 8.378, 9.005], [9.699, 1.21, 11.855], [4.779, 7.23, 7.212], [6.358, 0.833, 6.359], [8.749, 0.123, 11.07], [8.28, 4.0, 5.53], [10.03, 7.358, 5.816], [0.396, 3.266, 5.431], [7.738, 0.859, 7.258], [6.217, 4.593, 10.09], [0.888, 8.255, 5.69], [6.811, 3.658, 6.121], [9.671, 7.808, 10.861], [2.404, 9.821, 11.077], [4.859, 0.7, 7.075], [10.473, 3.938, 8.936], [2.783, 7.274, 11.338], [4.428, 0.974, 11.423], [3.263, 0.778, 7.51], [5.838, 3.473, 8.996], [2.686, 4.709, 10.558], [3.914, 7.117, 8.556], [10.159, 9.804, 7.393], [5.978, 1.43, 11.176], [6.037, 6.415, 6.57], [4.265, 3.652, 8.537], [4.566, 5.426, 12.046], [6.054, 2.026, 9.687], [1.539, 3.736, 8.572], [2.968, 5.74, 11.773], [0.844, 1.93, 6.236], [7.196, 6.24, 7.729], [6.655, 10.052, 5.378], [10.175, 5.834, 5.249], [1.794, 1.78, 11.212], [9.912, 5.043, 10.002], [2.39, 1.992, 6.799], [0.595, 8.125, 10.136], [2.965, 0.778, 10.701], [7.415, 8.677, 5.772], [9.177, 9.16, 11.61], [10.149, 2.611, 9.818], [3.18, 0.944, 9.112], [9.21, 0.554, 7.905], [8.287, 7.394, 8.147], [0.267, 2.305, 11.287], [6.299, 2.237, 5.515], [8.869, 8.301, 5.128], [2.164, 8.394, 10.385], [10.222, 1.77, 7.436], [6.84, 6.538, 11.86], [9.428, 2.96, 16.788], [5.734, 5.919, 10.93], [7.6, 8.695, 7.415], [8.985, 0.257, 9.474], [2.43, 9.941, 7.039], [9.711, 4.972, 11.634], [9.744, 2.792, 19.627], [6.252, 0.908, 16.431], [6.334, 5.944, 20.125], [6.358, 9.114, 23.833], [8.016, 7.234, 16.14], [4.448, 2.893, 17.806], [2.859, 9.117, 23.835], [1.378, 3.102, 17.666], [9.447, 6.098, 17.442], [9.698, 9.807, 18.255], [1.236, 10.472, 17.929], [4.604, 6.711, 21.831], [2.048, 5.641, 13.068], [7.998, 2.327, 14.343], [4.602, 2.713, 23.407], [9.856, 6.675, 23.792], [1.106, 9.436, 22.022], [2.856, 3.862, 23.845], [8.05, 4.483, 18.822], [6.353, 1.42, 23.778], [6.815, 8.8, 16.264], [2.856, 10.551, 22.302], [1.098, 1.466, 21.822], [6.358, 10.552, 22.305], [4.602, 1.461, 21.822], [1.293, 5.552, 18.26], [9.857, 10.555, 22.308], [9.858, 9.119, 23.84], [9.902, 5.678, 20.126], [4.607, 9.434, 22.016], [8.106, 1.464, 21.826], [4.608, 7.967, 23.412], [0.818, 1.648, 16.393], [8.138, 1.706, 19.813], [1.103, 2.713, 23.412], [10.053, 4.169, 18.284], [6.351, 3.862, 23.835], [1.171, 6.81, 19.857], [8.15, 6.532, 19.339], [2.011, 4.181, 14.383], [8.109, 7.968, 23.412], [6.286, 0.3, 20.089], [6.354, 5.302, 22.311], [2.855, 5.303, 22.318], [2.901, 4.107, 18.608], [6.802, 3.39, 16.628], [1.107, 7.97, 23.417], [9.854, 1.423, 23.783], [6.866, 6.193, 17.554], [3.082, 0.101, 20.074], [4.363, 0.302, 17.895], [9.856, 5.305, 22.318], [8.109, 6.714, 21.83], [4.533, 6.844, 19.694], [2.763, 8.098, 19.804], [9.564, 0.085, 20.06], [8.107, 4.188, 22.025], [8.11, 9.436, 22.02], [2.882, 5.571, 20.197], [2.856, 6.674, 23.788], [8.023, 0.645, 18.079], [2.852, 1.42, 23.773], [1.105, 4.189, 22.03], [6.359, 6.672, 23.783], [6.375, 9.746, 17.877], [8.001, 8.485, 18.636], [4.601, 4.185, 22.02], [8.104, 2.716, 23.412], [9.853, 3.864, 23.844], [4.625, 1.59, 19.69], [3.165, 2.9, 20.039], [1.102, 6.716, 21.834], [7.512, 3.414, 13.17], [0.866, 2.65, 14.753], [3.83, 3.696, 15.346], [8.39, 4.51, 12.448], [5.056, 1.718, 14.375], [6.385, 4.516, 13.829], [3.18, 3.357, 12.906], [7.36, 5.805, 13.155], [6.281, 4.352, 18.072], [7.16, 0.348, 11.382], [0.264, 3.749, 12.094], [2.886, 9.565, 18.495], [9.61, 0.515, 16.208], [4.439, 1.782, 16.156], [4.905, 8.466, 18.606], [1.214, 5.721, 15.591], [8.064, 1.776, 16.037], [2.788, 1.054, 15.95], [6.322, 2.86, 19.514], [0.111, 8.072, 18.818], [4.507, 5.376, 18.26], [4.9, 3.413, 13.526], [0.712, 7.026, 16.779], [7.908, 6.505, 14.443], [2.237, 8.083, 17.213]]}, "run_times": ["melt and quench of 2 cells with the learned potential PET-MAD, 64 runs (169 atoms): 3,645 to 6,798 s each on 4 vCPUs (AMD EPYC).", "r²SCAN relaxation, 128 runs (169 atoms): 113 to 1,267 s each on 16 vCPUs (AMD EPYC, Intel Xeon).", "HSE06 single point, 4 runs (169 atoms): 490 to 841 s each on 16 vCPUs (AMD EPYC, Intel Xeon)."]}